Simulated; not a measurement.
{"formula": "TlFePaO5", "space_group": "P-1", "property": "electric field gradients and quadrupole couplings", "method": {"name": "r²SCAN+U (U = 2.5 eV on Fe)", "program": "dft", "known_error": "In our tests on 74 crystals, none a known magnet or with a U, 83 quadrupole couplings lay typically 10% from the measured ones, but small ones can be far off, and in four salts with nearly degenerate d orbitals Fe's Mössbauer splittings were mostly 1.6 to 3 times too large."}, "notes": ["The gradients are for atoms at rest. Vzz is the tensor's principal value of largest size. A coupling is the size of eQVzz/h, for the isotope's tabulated quadrupole moment Q (Stone, IAEA, INDC(NDS)-0833, 2021). A site's number counts its element's sites in the structure's order.", "Spin–orbit coupling is left out, which can move the gradients at and beside Tl and Pa. In our tests it moved some heavy elements' by next to nothing, and Bi's in Bi₂Se₃ by over half.", "We haven't compared a gradient at Tl with measurement, so the known error doesn't cover it.", "The gradients are those of the magnetic state, whose order, uneven filling of the orbitals or slight distortion can give a site a gradient or an asymmetry that the structure's symmetry forbids. Where it makes a site's atoms differ, the largest is given. An NQR line leaves out the hyperfine field of that order, which would split it.", "The remaining notes are on the crystal's structure and ground state.", "Few compounds of Pa have been made, so a missing competing phase is likelier than usual.", "In our tests on oxides, the gap in r²SCAN with a U missed measured ones by 0.5 eV on average, and was about as often too wide as too narrow.", "r²SCAN+U can choose the wrong magnetic order, or give one to a crystal that really has none."], "caution": "Some of these results are doubtful; see the notes after them.", "values": {"sites": {"Tl": {"Vzz_1e21_V_per_m2": 18.8, "asymmetry": 0.68}, "Fe": {"Vzz_1e21_V_per_m2": -3.08, "asymmetry": 0.37}, "Pa1": {"Vzz_1e21_V_per_m2": null}, "Pa2": {"Vzz_1e21_V_per_m2": null}, "O1": {"Vzz_1e21_V_per_m2": 6.9, "asymmetry": 0.45, "Vzz_axis": "at 40° to its shortest bond (to Fe)", "isotope": "17O", "quadrupole_coupling_size_MHz": 4.27, "highest_NQR_line_MHz": 1.24}, "O2": {"Vzz_1e21_V_per_m2": 2.9, "asymmetry": 0.66, "Vzz_axis": "at 76° to its shortest bond (to Pa)", "isotope": "17O", "quadrupole_coupling_size_MHz": 1.8, "highest_NQR_line_MHz": 0.503}, "O3": {"Vzz_1e21_V_per_m2": 4.15, "asymmetry": 0.9, "Vzz_axis": "at 55° to its shortest bond (to Fe)", "isotope": "17O", "quadrupole_coupling_size_MHz": 2.57, "highest_NQR_line_MHz": 0.691}, "O4": {"Vzz_1e21_V_per_m2": -3.5, "asymmetry": 0.54, "Vzz_axis": "at 82° to its shortest bond (to Fe)", "isotope": "17O", "quadrupole_coupling_size_MHz": 2.17, "highest_NQR_line_MHz": 0.618}, "O5": {"Vzz_1e21_V_per_m2": 2.47, "asymmetry": 0.44, "Vzz_axis": "towards a neighbouring Fe", "isotope": "17O", "quadrupole_coupling_size_MHz": 1.53, "highest_NQR_line_MHz": 0.442}}}, "structure": {"cell": {"a": 6.017, "b": 6.166, "c": 8.052, "alpha": 106.06, "beta": 102.18, "gamma": 109.03}, "sites": [["Tl", "2i", 0.3361, 0.677, 0.2881], ["Fe", "2i", 0.3136, 0.6893, 0.7424], ["Pa", "1a", 0, 0, 0], ["Pa", "1b", 0, 0, 0.5], ["O", "2i", 0.046, 0.6704, 0.8302], ["O", "2i", 0.0652, 0.9059, 0.2454], ["O", "2i", 0.2749, 0.3779, 0.5912], ["O", "2i", 0.3085, 0.8829, 0.5947], ["O", "2i", 0.384, 0.1979, 0.0744]], "relaxed_in": "r²SCAN+U (U = 2.5 eV on Fe)", "starting_structure": "a calculated one from the Alexandria database"}, "ground_state": {"method": "r²SCAN+U", "program": "dft", "energy_above_hull_meV_per_atom": 165, "magnetic_order": "antiferromagnetic"}, "notes_on_the_results": {"notes": ["In 10²¹ V/m², Vzz comes out as +19.1 (asymmetry 0.46) at Pa1 and +27.4 (asymmetry 0.80) at Pa2. That isn't given as a value, since the f shell may be partly filled, and this calculation can't be relied on for which of its orbitals are filled.", "By Löwdin's projections, O1's p orbital along the axis of Vzz holds 1.54 electrons, and the two across it 1.70 each on average; O3's p orbital along the axis of Vzz holds 1.58 electrons, and the two across it 1.67 each on average; O4's p orbital along the axis of Vzz holds 1.69 electrons, and the two across it 1.63 each on average. These counts move charge from anions to cations, so they compare only between sites with like neighbours, and to about 0.03 electron. In our tests an imbalance of under 0.2 electron followed the gradient poorly.", "Where the asymmetry is near 1, Vzz's sign and axis say little.", "The remaining notes are on the crystal's structure and ground state.", "The crystal's relaxation began in space group C2/c with 16 atoms in the primitive cell, and didn't keep that symmetry.", "The electrons with a U may settle in several states, and this is the lowest that a search found in this cell."]}, "run_times": {"this_property": ["r²SCAN+U single point with electric field gradients (32 atoms, 96 k-points, spin-polarised): 3.6 min on 16 vCPUs (Intel Xeon).", "r²SCAN+U single point (32 atoms, 96 k-points, spin-polarised): 5.7 min on 16 vCPUs (Intel Xeon).", "Together these used 2.5 vCPU-hours."]}}